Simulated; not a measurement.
{"formula": "SbSeI", "space_group": "Pnma", "property": "relaxed structure and ground state", "method": {"name": "PBEsol", "program": "dft", "in_general": "The crystal is relaxed with density functional theory in a plane-wave PAW code, using PBEsol, a GGA functional, with spin. DFT starts from a learned potential's guess (PET-MAD or PET-OMat) where that lies near the starting structure, and from the starting structure too where the guess goes far. A few collinear magnetic orders are tried wherever a moment survives, and the relaxation keeps the starting symmetry unless such an order lowers it. All this is at 0 K, for perfectly ordered crystals, without zero-point energy, spin–orbit coupling, a Hubbard U or long-range dispersion forces.", "caveats": ["Spin–orbit coupling, which is left out, may narrow this gap. In our tests on 207 iodides, pooled over methods from PBE and r²SCAN to hybrids and G₀W₀, it took 0.2 eV off the gap in the median, and up to 0.5."]}, "values": {"volume_Å3_per_atom": 30.83, "density_g_per_cm3": 5.88, "formation_energy_eV_per_atom": -0.322, "band_gap_eV": 1.27, "least_direct_gap_eV": 1.32, "magnetic_order": "none"}, "structure": {"cell": {"a": 8.619, "b": 4.092, "c": 10.489}, "sites": [["Sb", "4c", 0.1191, 0.25, 0.1295], ["Se", "4c", 0.3306, 0.25, 0.4539], ["I", "4c", 0.0224, 0.25, 0.676]], "relaxed_in": "PBEsol", "starting_structure": "a measured one from the Crystallography Open Database", "before_relaxation": {"space_group": "Pnma", "cell": {"a": 8.698, "b": 4.127, "c": 10.412}, "sites": [["Sb", "4c", 0.1183, 0.25, 0.1285], ["Se", "4c", 0.3346, 0.25, 0.4518], ["I", "4c", 0.0156, 0.25, 0.6735]]}}, "measured": ["Measured at an unlisted temperature: a = 8.698 Å, b = 4.127 Å and c = 10.412 Å (Ibanez et al., Journal of Solid State Chemistry, 1983; COD 1008204). The relaxed volume is 1.0% smaller. In the measured cell, the relaxed fractional coordinates put every atom within 0.07 Å of its measured place."], "notes_on_the_results": {"notes": ["Relaxed SbSeI: space group Pnma, 12 atoms in the primitive cell, 30.83 Å³ per atom, 5.88 g/cm³", "Neighbours: Sb has 3 Se (1 at 2.64 and 2 at 2.79 Å) and 4 I (2 at 3.14 and 2 at 3.74 Å). Se has 3 Sb (1 at 2.64 and 2 at 2.79 Å). I has 4 Sb (2 at 3.14 and 2 at 3.74 Å, the nearest two 81° apart). The shortest Sb–Sb distance is 3.97 Å.", "The strongest bonds, judged by their lengths, form chains, and the shortest contact between those is Se–I at 3.53 Å.", "Formation energy: −0.322 eV per atom, from rhombohedral Sb (space group R-3m), trigonal Se (space group P3_121) and solid I₂ (space group Cmce).", "Magnetism: no moments survive from a start with parallel spins.", "Band gap (PBEsol): 1.27 eV, indirect, from a point near k = (0.02, 0.01, 0.41) to a point near k = (0.36, 0, 0.41). At their nearest, the two edges' k-points lie 0.25 Å⁻¹ apart. The least direct gap is 1.32 eV, at a point near k = (0.26, 0, 0.34). Spin–orbit coupling, which is left out, may narrow this gap. In our tests on 207 iodides, pooled over methods from PBE and r²SCAN to hybrids and G₀W₀, it took 0.2 eV off the gap in the median, and up to 0.5. Here k is in the reciprocal axes of the conventional cell."]}, "run_times": {"this_calculation": ["PBEsol single point (12 atoms, 36 k-points, spin-polarised): 10 s on 4 vCPUs (AMD EPYC).", "PBEsol relaxation (12 atoms, 36 k-points, 10 steps): 18 s on 4 vCPUs (AMD EPYC).", "PBEsol relaxation (12 atoms, 120 k-points, 6 steps): 8 s on 16 vCPUs (AMD EPYC).", "PBEsol single point with band energies, 4 runs (12 atoms, 36 k-points): from 8 s (bands at 17 k-points) to 28 s (bands at 63 k-points) on 4 vCPUs (AMD EPYC), summing to 79 s.", "Together these used 9.3 vCPU-minutes."]}}